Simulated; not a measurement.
{"formula": "Ra3Sc2UO9", "space_group": "P-3m1", "property": "relaxed structure and formation energy", "method": {"name": "r²SCAN", "program": "dft", "known_error": "On compounds of Pa to Cm in our tests, with or without rVV10, it missed over 50 measured formation enthalpies by 0.07 to 0.08 eV per atom and 147 volumes by 2.2% on average."}, "notes": ["DFT took every step of the relaxation. No distortion of lower symmetry was looked for, except any that an order of spins or orbitals brings, so the crystal may be unstable against one.", "The values with spin–orbit coupling rest on a further run, with no atom moved. All the others leave it out. With Pa to Cm we haven't tested the coupling's effect on the formation energy against measurement, and it can differ much between functionals and between programs.", "The hull is built from a list of measured and predicted phases of these elements, in the same method. Most of those were relaxed by a learned potential and then loosely by DFT, which in a few left the potential's cell as it was.", "In our tests the cohesive energies of 22 transition metals missed by 0.4 eV per atom on average, and a compound carries its elements' errors in proportion.", "In our tests the cohesive energies of Th to Cm missed by up to 1 eV per atom.", "A label such as Ra1 counts that element's sites, in the structure's order.", "The formation energy is relative to bcc Ra, hcp Sc (ferromagnetic in r²SCAN, unlike the real metal; the moments lower that metal by about 40 meV per Sc atom), α-U and O₂ molecules.", "Our list of phases has no other structure of this formula, so none was compared.", "Nearly all the compounds of Ra from which the hull is built are copies of like elements' compounds, so a missing competing phase is likelier than usual.", "Radium and uranium have no stable isotopes, so this crystal is radioactive.", "Where empty 5f levels set the gap, that in r²SCAN can be far narrower than a hybrid functional's, and we haven't tested it against measurement.", "With spin–orbit coupling a gap in r²SCAN is usually too narrow, so it needn't be nearer the real one than the gap without."], "values": {"formation_energy_eV_per_atom": -3.463, "energy_above_hull_meV_per_atom": 0, "cohesive_energy_eV_per_atom": 6.36, "band_gap_eV": 1.93, "gap_is_direct": false, "least_direct_gap_eV": 1.94, "density_g_per_cm3": 8.23, "volume_Å3_per_atom": 15.47, "magnetic_order": "none", "formation_energy_with_spin_orbit_eV_per_atom": -3.479, "band_gap_with_spin_orbit_eV": 1.8, "least_direct_gap_with_spin_orbit_eV": 1.8, "dimensions_of_bonding": 3, "is_polar": false, "nearest_neighbours_Å": {"Sc–O": 2.06, "U–O": 2.09, "Ra–O": 2.94}, "neighbours": {"Ra1": "12 O (6 at 3.01 and 6 at 3.03 Å) [RaO₁₂ cuboctahedron]", "Ra2": "12 O (3 at 2.94, 6 at 3.01 and 3 at 3.09 Å) [RaO₁₂ cuboctahedron]", "Sc": "6 O (3 at 2.06 and 3 at 2.25 Å) [ScO₆ octahedron, angles 86 to 94°]", "U": "6 O at 2.09 Å [UO₆ octahedron]", "O1": "2 Sc at 2.06 Å (180° apart) and 4 Ra (2 at 2.94 and 2 at 3.01 Å)", "O2": "1 U at 2.09 Å, 1 Sc at 2.25 Å and 4 Ra (2 at 3.01, 1 at 3.03 and 1 at 3.09 Å)"}, "shortest_distances_of_other_pairs_Å": {"Ra–Sc": 3.48, "Ra–U": 3.71}, "lowest_mixture_of_other_formulas": [{"formula": "Ra3UO6", "space_group": "P2_1/c", "share_of_atoms": 0.667, "formation_energy_eV_per_atom": -3.173, "structure_is_by_analogy": true}, {"formula": "Sc2O3", "space_group": "Ia-3", "share_of_atoms": 0.333, "formation_energy_eV_per_atom": -3.857, "structure_is_from": "the Materials Project"}], "energy_above_that_mixture_meV_per_atom": -61}, "structure": {"cell": {"a": 6.012, "c": 7.411}, "sites": [["Ra", "1a", 0, 0, 0], ["Ra", "2d", "1/3", "2/3", 0.3207], ["Sc", "2d", "1/3", "2/3", 0.8511], ["U", "1b", 0, 0, 0.5], ["O", "3e", 0.5, 0, 0], ["O", "6i", 0.1639, 0.8361, 0.6629]], "relaxed_in": "r²SCAN", "before_relaxation": {"source": "a guess, made by putting other elements into another crystal's structure, with its cell estimated from like compounds, by learned potentials and a fit to DFT's volumes", "space_group": "P-3m1", "cell": {"a": 6.019, "c": 7.436}, "sites": [["Ra", "1a", 0, 0, 0], ["Ra", "2d", "1/3", "2/3", 0.3123], ["Sc", "2d", "1/3", "2/3", 0.8476], ["U", "1b", 0, 0, 0.5], ["O", "3e", 0.5, 0, 0], ["O", "6i", 0.1643, 0.8357, 0.6643]]}}, "notes_on_the_results": {"notes": ["Through its 12 O, Ra1 shares faces with 6 Ra, 6 Sc and 2 U, and corners with 12 Ra. Through its 12 O, Ra2 shares faces with 6 Ra, 5 Sc and 3 U, and corners with 12 Ra. Through its 6 O, Sc shares faces with 8 Ra, and corners with 3 Sc (Sc–O–Sc 180°) and 3 U. Through its 6 O, U shares faces with 8 Ra, and corners with 6 Sc.", "The relaxed crystal is itself among the listed phases, one built by analogy with a form of Ba₃Sc₂UO₉.", "No moments survive from a start with parallel spins.", "The band gap is indirect, from L to A. The least direct gap lies at L."]}, "run_times": {"relaxation_and_ground_state": ["r²SCAN single point, 3 runs (15 atoms): from 14 s (36 k-points) to 28 s (36 k-points, spin-polarised) on 4 vCPUs (Intel Xeon), summing to 64 s.", "r²SCAN relaxation (15 atoms, 36 k-points, 8 steps): 65 s on 4 vCPUs (Intel Xeon).", "r²SCAN single point with band energies, 2 runs (15 atoms, 36 k-points): 17 s (bands at 9 k-points) and 32 s (bands at 38 k-points) on 4 vCPUs (Intel Xeon).", "r²SCAN+SOC single point with band energies, 2 runs (15 atoms, 36 k-points): 34 s (bands at 8 k-points) and 4.0 min (with a search for the band edges over many further k-points) on 16 vCPUs (Intel Xeon).", "Together these used 85 vCPU-minutes."]}}